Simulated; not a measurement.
{"formula": "GeSi", "space_group": "F-43m", "property": "point defect", "of": {"defect": "Ba on Ge's site"}, "method": {"name": "HSE06 supercell at one k-point, with the atoms relaxed from where r²SCAN left them after a search in PBEsol, and corrected for its size, with r²SCAN's changes of energy in a larger supercell of 256 atoms", "program": "VASP 6.6.1, with our DFT code for the band gap and the permittivities, our DFT code for the step to the valence-band top, and pydefect 0.10.1 for the correction", "known_error": "This sort of defect wasn't checked systematically, but donors' levels deeper than 0.1 eV were 0.3 eV from measured ones on average, and anion vacancies' 0.5 eV; those tests had no larger supercell and no relaxation in the hybrid. This method failed a later check on impurities of many sorts, though it would have passed without the cases in Ge. It missed 11 of 52 measured levels, and we allowed at most a fifth. With each missed one put at a band edge, it was off by 17% of the gap on average, and a guess of mid-gap by 24%. That leaves out 54 more, which it hadn't settled or hadn't been run for. Of the 33 in hosts other than Ge it missed 2, and was off by 9%, against that guess's 24%. Any check of this hybrid's levels against measurement, here or in the notes, used r²SCAN's step from the supercell's highest filled level to the valence-band top. None was repeated with the hybrid's own step, which is used here. That step is calculated in our DFT code, and is taken to be the same in VASP. None of our checks against measurement used the larger supercell that is used here, or its k-point."}, "notes": ["Charges from 0 to −2 were calculated, in a supercell of 54 atoms whose images lie 11.8 Å apart. There, at one mean-value k-point, away from Γ, VASP relaxed eleven defect structures with PBEsol, and then, with r²SCAN, the best at each charge that the defect held. A relaxation stops, often at its first step in the second functional, once it is predicted to gain under 4 meV more in the first or 8 meV in the second, and that gain is counted. One that runs out of steps may have up to 50 meV left. The size correction (after Kumagai and Oba) uses a static permittivity of 13.0."], "caution": "Some of these results are doubtful; see the notes after them.", "values": {"host_band_gap_eV": 1.1, "stable_charges": [0, -1, -2], "further_charges_may_be_stable": true, "transition_levels": [{"charges": "0/-1", "above_valence_band_eV": 0.39, "below_conduction_band_eV": 0.71}, {"charges": "-1/-2", "above_valence_band_eV": 0.71, "below_conduction_band_eV": 0.39}]}, "structure": {"cell": {"a": 5.545}, "sites": [["Ge", "4a", 0, 0, 0], ["Si", "4c", 0.25, 0.25, 0.25]], "relaxed_in": "r²SCAN", "starting_structure": "a calculated one from the Materials Project"}, "ground_state": {"method": "r²SCAN", "program": "our DFT code", "energy_above_hull_meV_per_atom": 13, "magnetic_order": "none"}, "notes_on_the_results": {"notes": ["VASP then relaxed the perfect cell and three of the defect's structures in HSE06, on the same lattice. The perfect cell's atoms hardly moved. The valence-band top is the perfect cell's highest level, moved by HSE06's own step from its k-point to the true top, and the gap of 1.1 eV is HSE06's by our DFT code. The step from the perfect cell's highest filled level to the valence-band top is 0.26 eV, by two HSE06 runs in our DFT code on r²SCAN's structures: the perfect supercell at its one k-point, and the crystal's own cell on a k-mesh. Having only one k-point shifts that level, usually downwards through the exact exchange, and counting the step from it cancels that error.", "With r²SCAN, VASP also relaxed the states that come within 1 eV of being stable in a larger supercell, of 256 atoms whose images lie 19.2 Å apart, and corrected them likewise. That changed their energies by +0.84 eV at 0, +0.39 eV at −1 and +0.13 eV at −2. That cell is body-centred cubic, and its one k-point, the zone's corner P, at (¼, ¼, ¼), keeps the whole symmetry of a tetrahedral site. The first cell's k-point doesn't, and so it splits degenerate levels, and can lower a defect's energy and distort it falsely. So a distortion that is described here may be partly or wholly false. HSE06 wasn't run in that cell, and its energies at those charges are given the same changes. A still larger cell might move a level by up to as much again, either way.", "The structure changes from the first supercell to the larger, by about 0.6 Å at a charge of 0. So that change of energy includes a change of form, which the hybrid may not share, and the levels beside such a charge are less sure.", "Only one spin was run at each charge in the larger supercell. At a charge of 0, a state with more unpaired electrons may lie as low there or lower, and would then move any level beside that charge. In the larger supercell the last filled orbital at a charge of 0 is the defect's own, and lies in the gap, so a charge of +1 may well be stable too.", "As the Fermi level rises through the gap, the defect's charge goes from 0 to −1, then −2. (0/−1) lies 0.39 eV above the valence-band top and 0.71 eV below the conduction-band bottom. (−1/−2) lies 0.71 eV above the valence-band top and 0.39 eV below the conduction-band bottom. No positive state was found to be stable in the gap.", "At a charge of −2, it has 6 Si at 3.08 to 3.54 Å and 4 Ge at 3.27 Å, where Ge had 4 Si at 2.40 Å, and lies 1.3 Å off the site, and 2 Si atoms have moved 1.4 Å away from the defect's site. At a charge of −1, with one unpaired electron and 56% of the atoms' spin on two Si and two Ge, it has 6 Si at 3.08 to 3.50 Å and 4 Ge at 3.29 Å, where Ge had 4 Si at 2.40 Å, and lies 1.3 Å off the site, and 2 Si atoms have moved 1.2 Å away from the defect's site. At a charge of 0, it has 6 Si at 2.85 to 3.44 Å and 4 Ge at 3.21 to 3.39 Å, where Ge had 4 Si at 2.40 Å, and lies 1.3 Å off the site, and one Si atom has moved 1.3 Å away from the defect's site.", "The defect's own relaxation in HSE06 gained 0.01 eV at 0, 0.01 eV at −1 and 0.01 eV at −2.", "No figures are given for its capture of an electron at a charge of 0, since the atoms' relaxation between the two charges was calculated only in the first supercell, whose k-point can distort them falsely.", "No run was made at a positive charge, since the search stops where PBEsol shows no level of the defect's own for more holes, so such a state isn't ruled out.", "Each charge's spin was chosen at a k-point that splits degenerate levels, and in PBEsol unless another came close there, so a higher one may be the true one. At a charge of 0 the larger supercell changed the energy by far more than is usual, which may come from the first cell's k-point or from a change of structure, so the energies and levels there are less sure. Only the nearest neighbours are listed, so longer bonds may be left out.", "Another form of this crystal is 5 meV per atom lower, so this one may be unstable to a distortion that this supercell can't hold.", "The remaining notes are on the crystal's structure and ground state.", "At its size, the gap in r²SCAN is typically 20 to 40% too narrow, by our tests, and can be under half the real one."]}, "run_times": {"this_property": ["Our DFT code, r²SCAN single point (2 atoms, 6×6×6 k-mesh): 2 s on 4 vCPUs (AMD EPYC 9R05).", "Our DFT code, HSE06 single point with band energies (2 atoms, 7×7×7 k-mesh, bands at 3 k-points): 6 s on 16 vCPUs (AMD EPYC).", "Our DFT code, r²SCAN single point with band energies (2 atoms, 432 k-points, bands at 4 k-points): 3 s on 4 vCPUs (Intel Xeon 6975P-C).", "Our DFT code, r²SCAN DFPT Γ-point phonons, permittivity and Born charges with their ground state (2 atoms, 7×7×7 k-mesh, 10×10×10 k-mesh for the density and further k-points of its own for the field's response): 12 s on 4 vCPUs (Intel Xeon 6975P-C).", "pydefect, finite-size charge corrections, 14 runs: 2 to 5 s each on 4 vCPUs (AMD EPYC), summing to 36 s.", "Our DFT code, HSE06 single point of the perfect supercell for the step to the valence-band top (54 atoms, 1 k-point): 18 s on 16 vCPUs (Intel Xeon).", "Our DFT code, HSE06 single point with band edges for the step to the valence-band top (2 atoms, 576 k-points): 9 s on 16 vCPUs (Intel Xeon).", "Its runs, timed or not, include those on the perfect crystal, and the semilocal search for the defect's structures."]}}